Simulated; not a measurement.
{"formula": "ZrIn2", "space_group": "I4_1/amd", "property": "electric field gradients and quadrupole couplings", "method": {"name": "r²SCAN", "program": "dft", "known_error": "In our tests on 74 crystals, 83 quadrupole couplings of various elements lay typically 10% from the measured ones, and within 25% four times in five, though small ones can be far off."}, "notes": ["The gradients are for atoms at rest. Vzz is the tensor's principal value of largest size. A coupling is the size of eQVzz/h, for the isotope's tabulated quadrupole moment Q (Stone, IAEA, INDC(NDS)-0833, 2021). A site's number counts its element's sites in the structure's order.", "Spin–orbit coupling is left out, which can move the gradients at and beside In. In our tests it moved some heavy elements' by next to nothing, and Bi's in Bi₂Se₃ by over half."], "caution": "Some of these results are doubtful; see the notes after them.", "values": {"sites": {"Zr": {"Vzz_1e21_V_per_m2": -2.41, "asymmetry": 0.75, "isotope": "91Zr", "quadrupole_coupling_size_MHz": 10.2, "highest_NQR_line_MHz": 2.82}, "In1": {"Vzz_1e21_V_per_m2": 16.4, "asymmetry": 0.3, "Vzz_axis": "at right angles to c", "isotope": "115In", "quadrupole_coupling_size_MHz": 306, "highest_NQR_line_MHz": 50.6}, "In2": {"Vzz_1e21_V_per_m2": 11.4, "asymmetry": 0.92, "Vzz_axis": "along c", "isotope": "115In", "quadrupole_coupling_size_MHz": 213, "highest_NQR_line_MHz": 32.9}}}, "structure": {"origin_choice": 2, "cell": {"a": 4.406, "c": 27.369}, "sites": [["Zr", "8e", 0, 0.25, 0.2979], ["In", "8e", 0, 0.25, 0.1246], ["In", "8e", 0, 0.25, 0.787]], "relaxed_in": "r²SCAN", "starting_structure": "a calculated one from the Materials Project"}, "ground_state": {"method": "r²SCAN", "program": "dft", "energy_above_hull_meV_per_atom": 0, "magnetic_order": "none"}, "notes_on_the_results": {"notes": ["By Löwdin's projections, In1's p orbital along the axis of Vzz holds 0.56 electrons, and the two across it 0.77 each on average; In2's p orbital along the axis of Vzz holds 0.64 electrons, and the two across it 0.81 each on average. These counts move charge from anions to cations, so they compare only between sites with like neighbours, and to about 0.03 electron. In our tests such counts followed large changes of a gradient, but not always those of about 10%.", "At Zr, a coarser mesh of k-points may change the gradient by up to a quarter, or by 0.04 × 10²¹ V/m² where it is small.", "Where the asymmetry is near 1, Vzz's sign and axis say little."]}, "run_times": {"this_property": ["r²SCAN single point with electric field gradients (12 atoms, 675 k-points): 10 s on 16 vCPUs (AMD EPYC).", "r²SCAN single point with electric field gradients (12 atoms, 324 k-points): 19 s on 4 vCPUs (AMD EPYC).", "r²SCAN single point (12 atoms, 324 k-points): 49 s on 4 vCPUs (Intel Xeon).", "Together these used 7.2 vCPU-minutes."]}}